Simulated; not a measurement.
{"formula": "Dy2SiO4Se", "space_group": "Pbcm", "property": "refractive index and optical absorption", "method": {"name": "r²SCAN by independent particles, moved to HSE06's gap, without excitons, local fields, phonons or spin–orbit coupling", "program": "our DFT code"}, "notes": ["The 4f electrons of Dy are held in the core, so every transition from or to them is missing, and the real crystal can absorb light below these onsets.", "The onsets share the error of HSE06's gap. In our tests on six semiconductors with 4f electrons in the core, HSE06's gap was narrower than the measured one, mostly an edge of absorption, by 0.35 eV on average and by up to 0.6.", "The remaining notes are on the crystal's structure and ground state.", "Dy is calculated as trivalent, with its 4f electrons held in the core, so their moment and levels are left out. Its PAW file is pslibrary's, regenerated with an added f projector that was set by agreement with VASP.", "The gap in r²SCAN is usually too narrow, but the 4f levels that are left out, above all Pr's and Tb's, can really lie inside a wide gap, and make the real one narrower still."], "values": {"refractive_index_at_long_wavelengths": 2.16, "electronic_permittivity": 4.69, "refractive_index_at_589_nm": 2.24, "refractive_index_at_589_nm_by_polarisation": {"along a": 2.25, "along b": 2.25, "along c": 2.22}, "birefringence_at_long_wavelengths": 0.036, "birefringence_at_589_nm": 0.04, "abbe_number": 21, "onset_of_direct_absorption_at_1_per_μm_eV": 3.81, "onset_above_band_gap_eV": 0.09, "onset_of_direct_absorption_at_10_per_μm_eV": 3.95, "direct_absorption_at_589_nm_per_μm": 0, "efficiency_of_an_ideal_solar_cell_0.5_μm_thick_by_direct_absorption_percent": 0.3}, "structure": {"cell": {"a": 5.998, "b": 6.927, "c": 10.76}, "sites": [["Dy", "4c", 0.1079, 0.25, 0], ["Dy", "4d", 0.3687, 0.5292, 0.25], ["Si", "4c", 0.6124, 0.25, 0], ["O", "8e", 0.2245, 0.5691, 0.032], ["O", "8e", 0.4458, 0.2398, 0.6204], ["Se", "4d", 0.076, 0.8752, 0.25]], "relaxed_in": "r²SCAN", "starting_structure": "a calculated one from the Materials Project"}, "ground_state": {"method": "r²SCAN", "program": "our DFT code", "energy_above_hull_meV_per_atom": 0, "magnetic_order_without_4f_moments": "none"}, "notes_on_the_results": {"notes": ["Every transition is moved up by 0.54 eV, which makes the least direct gap 3.72 eV, as in HSE06. That is also its band gap.", "The transition across r²SCAN's least direct gap, at Γ, is forbidden or nearly so: its Kane energy 2|p|²/m is under 0.01 eV. The first transition at that point whose mean Kane energy is 1 eV or more lies 0.10 eV higher.", "Some polarisation reaches 1 per μm at 3.79 eV, and at 4.15 eV all of them do, a spread of 0.35 eV. By axis, it is first reached at 3.92 eV along a, 3.79 eV along b and 4.15 eV along c.", "Up to 11 eV, the mean ε₂, smoothed by 0.1 eV, has peaks of 1.9 at 4.2 eV and 8.6 at 6.3 eV."], "on_the_method": {"known_error": "We have no test with 4f electrons held in the core, and in our tests on 54 other crystals with direct gaps over 1.2 eV, it missed the refractive index measured below the gap by 3% on average."}}, "run_times": {"this_property": ["Our DFT code, HSE06 single point with band energies (32 atoms, 18 k-points, bands at 7 k-points): 7.7 min on 16 vCPUs (AMD EPYC).", "Our DFT code, r²SCAN single point with independent-particle optics, 2 runs (32 atoms, 36 k-points): 36 s (1 k-point for the optics, 91 empty bands) and 18 min (136 empty bands, k·p interpolation between the k-points) on 4 vCPUs (AMD EPYC).", "Together these used 3.3 vCPU-hours."]}}